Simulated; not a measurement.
{"formula": "CaRuIn4", "space_group": "Pmma", "property": "Mössbauer parameters", "of": {"nucleus": "99Ru"}, "method": {"name": "r²SCAN", "program": "dft", "known_error": "In our tests its isomer shifts missed 11 measured ones by 0.06 mm/s on average, of a range of 1.9."}, "notes": ["The parameters are for atoms at rest. Velocities are for the γ ray of 89.4 keV. The coupling is eQVzz, for the excited level's tabulated quadrupole moment Q of +231 mb (Stone, IAEA, INDC(NDS)-0833, 2021).", "The isomer shift is against Ru metal, from the density at the nucleus by a straight line that is fitted to the measured shifts of 11 sites. Four of those are complex ions, which we calculated in salts of our own choice. We haven't compared this nucleus's calculated couplings with measured ones.", "Spin–orbit coupling is left out, which can move the gradients at and beside In. In our tests it moved some heavy elements' by next to nothing, and Bi's in Bi₂Se₃ by over half."], "structure": {"cell": {"a": 8.829, "b": 4.208, "c": 7.506}, "sites": [["Ca", "2e", 0.25, 0, 0.3986], ["Ru", "2e", 0.25, 0, 0.8103], ["In", "2a", 0, 0, 0], ["In", "2f", 0.25, 0.5, 0.0648], ["In", "4j", 0.0678, 0.5, 0.685]], "relaxed_in": "r²SCAN", "starting_structure": "a calculated one from the Alexandria database"}, "values": {"sites": {"Ru": {"isomer_shift_mm_per_s": -0.56, "quadrupole_coupling_mm_per_s": 0.33, "Vzz_1e21_V_per_m2": 4.24, "asymmetry": 0.2, "Vzz_axis": "along b"}}}, "ground_state": {"method": "r²SCAN", "program": "dft", "energy_above_hull_meV_per_atom": 70, "magnetic_order": "none"}, "notes_on_the_results": {"notes": ["By Löwdin's projections, Ru's d orbitals hold 7.66 electrons, and dxy + dx²−y² − (dxz + dyz)/2 − dz² is 0.00, with z along the axis of Vzz. These counts move charge from anions to cations, so they compare only between sites with like neighbours, and to about 0.03 electron. A positive imbalance makes Vzz more positive, but uneven p orbitals, which aren't counted, often outweigh it."]}, "run_times": {"this_property": ["r²SCAN single point with electric field gradients, 2 runs (12 atoms): 12 s (320 k-points) and 15 s (660 k-points) on 16 vCPUs (AMD EPYC).", "r²SCAN single point (12 atoms, 320 k-points): 17 s on 16 vCPUs (AMD EPYC).", "Together these used 12 vCPU-minutes."]}}